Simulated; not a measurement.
{"formula": "NiMn2Te6", "space_group": "P-31m", "property": "Bader charges", "method": {"name": "r²SCAN+rVV10, with Bader's analysis of the density", "program": "our DFT code", "known_error": "In our tests on over 100 crystals, our DFT code's and VASP's mean charges of an element differed by 0.01 e in the median, and by about 0.3 e at most, in perchlorates, where our DFT code's match a calculation with all the electrons."}, "notes": ["A Bader charge is not an oxidation state: in a salt it's usually smaller, and in an alloy it also counts how the atoms share the space.", "Our own script averages the atoms' charges, and gives any maximum of the density on a bond between two like atoms of a non-metal or metalloid to those atoms.", "Electrons between the atoms, as in an electride, count as an atom's unless the density has a maximum there.", "The values leave out spin–orbit coupling.", "The remaining notes are on the crystal's structure and ground state.", "r²SCAN+rVV10 can give a metal moments that are too large, or that the real one lacks, and can choose the wrong order."], "structure": {"cell": {"a": 6.765, "c": 5.751}, "sites": [["Ni", "1a", 0, 0, 0], ["Mn", "2c", "1/3", "2/3", 0], ["Te", "6k", 0.3212, 0, 0.2485]], "relaxed_in": "r²SCAN+rVV10", "starting_structure": "a calculated one from the Alexandria database"}, "values": {"mean_charges_e": {"Ni": 0.16, "Mn": 0.83, "Te": -0.3}, "mean_basin_volumes_Å3": {"Ni": 12.4, "Mn": 12.4, "Te": 31.8}}, "ground_state": {"method": "r²SCAN+rVV10", "program": "our DFT code", "energy_above_hull_meV_per_atom": 36, "magnetic_order": "ferromagnetic"}, "run_times": {"this_property": ["Our DFT code, r²SCAN+rVV10 single point with Bader charges (9 atoms, 576 k-points, spin-polarised): 51 s on 16 vCPUs (AMD EPYC)."]}}